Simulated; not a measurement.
{"formula": "AgPb4O4Cl", "space_group": "P4/n", "property": "infrared spectrum", "method": {"name": "r²SCAN+rVV10, from the harmonic vibrations at Γ and the Born charges, with the response to a field in r²SCAN", "program": "dft", "known_error": "In our tests of r²SCAN on 200 measured infrared and Raman lines of 41 crystals, half of the frequencies were within 1.6% and nine in ten within 7%, soft ones worst, but no intensity was compared with a measurement."}, "notes": ["By symmetry, the optical modes are 8Ag + 6Bg + 8Eg, seen in Raman spectra alone; 7Au + 7Eu, seen in infrared spectra alone; and 6Bu, seen in neither.", "Only a few kinds of bond are examined in naming a mode's motion, so it may also stretch others.", "The lines are at their harmonic, transverse frequencies. Stability away from Γ wasn't calculated. Intensities are areas, averaged over directions and for a mole of the formula as it's written. A relative one has the largest as 100, and is null where symmetry forbids the line. Brackets give the direction of the field that is absorbed. Only the main shares of the kinetic energy are given.", "The values leave out spin–orbit coupling.", "The remaining notes are on the crystal's structure and ground state.", "r²SCAN+rVV10 puts Cu's and Ag's filled d levels too high, so such a compound's gap is typically 0.8 to 1.5 eV too narrow, and can close.", "With spin–orbit coupling a gap in r²SCAN+rVV10 is usually too narrow, so it needn't be nearer the real one than the gap without."], "structure": {"origin_choice": 2, "cell": {"a": 8.156, "c": 6.251}, "sites": [["Ag", "2c", 0.25, 0.25, 0.0873], ["Pb", "8g", 0.063, 0.603, 0.2357], ["O", "8g", 0.0069, 0.8412, 0.081], ["Cl", "2c", 0.25, 0.25, 0.4943]], "relaxed_in": "r²SCAN+rVV10", "starting_structure": "a measured one from the Crystallography Open Database"}, "values": {"infrared_active_lines": 14, "strongest_line_cm-1": 379, "its_intensity_km_per_mol": 2390, "total_intensity_km_per_mol": 6621, "highest_polar_longitudinal_frequency_cm-1": 520, "lines": [{"frequency_cm-1": 37, "symmetry": "Eu (⊥ c)", "relative_intensity": 0, "raman_active": false, "kinetic_energy": "Pb 76%"}, {"frequency_cm-1": 43, "symmetry": "Au (∥ c)", "relative_intensity": 0, "raman_active": false, "kinetic_energy": "Pb 96%"}, {"frequency_cm-1": 49, "symmetry": "Bg", "relative_intensity": null, "raman_active": true, "kinetic_energy": "Pb 97%"}, {"frequency_cm-1": 50, "symmetry": "Bu", "relative_intensity": null, "raman_active": false, "kinetic_energy": "Pb 94%"}, {"frequency_cm-1": 53, "symmetry": "Eg", "relative_intensity": null, "raman_active": true, "kinetic_energy": "Pb 87%"}, {"frequency_cm-1": 53, "symmetry": "Ag", "relative_intensity": null, "raman_active": true, "kinetic_energy": "Pb 48%, Ag 42%"}, {"frequency_cm-1": 64, "symmetry": "Bu", "relative_intensity": null, "raman_active": false, "kinetic_energy": "Pb 82%, O 18%"}, {"frequency_cm-1": 70, "symmetry": "Eg", "relative_intensity": null, "raman_active": true, "kinetic_energy": "Ag 57%, Pb 37%"}, {"frequency_cm-1": 74, "symmetry": "Au (∥ c)", "relative_intensity": 0, "raman_active": false, "kinetic_energy": "Ag 62%, Pb 27%"}, {"frequency_cm-1": 77, "symmetry": "Eu (⊥ c)", "relative_intensity": 0, "raman_active": false, "kinetic_energy": "Pb 49%, Ag 47%"}, {"frequency_cm-1": 77, "symmetry": "Bg", "relative_intensity": null, "raman_active": true, "kinetic_energy": "Pb 75%, O 25%"}, {"frequency_cm-1": 80, "symmetry": "Ag", "relative_intensity": null, "raman_active": true, "kinetic_energy": "Pb 98%"}, {"frequency_cm-1": 86, "symmetry": "Eg", "relative_intensity": null, "raman_active": true, "kinetic_energy": "Pb 79%, Ag 18%"}, {"frequency_cm-1": 88, "symmetry": "Ag", "relative_intensity": null, "raman_active": true, "kinetic_energy": "Pb 54%, Ag 40%"}, {"frequency_cm-1": 104, "symmetry": "Bu", "relative_intensity": null, "raman_active": false, "kinetic_energy": "Pb 63%, O 37%"}, {"frequency_cm-1": 104, "symmetry": "Eu (⊥ c)", "relative_intensity": 12, "raman_active": false, "kinetic_energy": "Cl 84%"}, {"frequency_cm-1": 115, "symmetry": "Eg", "relative_intensity": null, "raman_active": true, "kinetic_energy": "Cl 93%"}, {"frequency_cm-1": 120, "symmetry": "Au (∥ c)", "relative_intensity": 0, "raman_active": false, "kinetic_energy": "Pb 83%"}, {"frequency_cm-1": 125, "symmetry": "Bg", "relative_intensity": null, "raman_active": true, "kinetic_energy": "Pb 64%, O 36%"}, {"frequency_cm-1": 127, "symmetry": "Eu (⊥ c)", "relative_intensity": 1, "raman_active": false, "kinetic_energy": "Pb 67%, Ag 24%"}, {"frequency_cm-1": 140, "symmetry": "Bu", "relative_intensity": null, "raman_active": false, "kinetic_energy": "Pb 54%, O 46%"}, {"frequency_cm-1": 146, "symmetry": "Bg", "relative_intensity": null, "raman_active": true, "kinetic_energy": "Pb 59%, O 41%"}, {"frequency_cm-1": 146, "symmetry": "Eg", "relative_intensity": null, "raman_active": true, "kinetic_energy": "Pb 87%"}, {"frequency_cm-1": 150, "symmetry": "Ag", "relative_intensity": null, "raman_active": true, "kinetic_energy": "Pb 93%"}, {"frequency_cm-1": 190, "symmetry": "Au (∥ c)", "relative_intensity": 10, "raman_active": false, "kinetic_energy": "Cl 85%"}, {"frequency_cm-1": 194, "symmetry": "Ag", "relative_intensity": null, "raman_active": true, "kinetic_energy": "Cl 86%"}, {"frequency_cm-1": 216, "symmetry": "Eg", "relative_intensity": null, "raman_active": true, "kinetic_energy": "O 92%"}, {"frequency_cm-1": 223, "symmetry": "Eu (⊥ c)", "relative_intensity": 32, "raman_active": false, "kinetic_energy": "O 92%"}, {"frequency_cm-1": 284, "symmetry": "Ag", "relative_intensity": null, "raman_active": true, "kinetic_energy": "O 95%"}, {"frequency_cm-1": 304, "symmetry": "Au (∥ c)", "relative_intensity": 0, "raman_active": false, "kinetic_energy": "O 94%"}, {"frequency_cm-1": 356, "symmetry": "Bg", "relative_intensity": null, "raman_active": true, "kinetic_energy": "O 97%", "motion": "stretches Pb–O"}, {"frequency_cm-1": 362, "symmetry": "Eg", "relative_intensity": null, "raman_active": true, "kinetic_energy": "O 98%", "motion": "stretches Pb–O"}, {"frequency_cm-1": 377, "symmetry": "Ag", "relative_intensity": null, "raman_active": true, "kinetic_energy": "O 98%", "motion": "stretches Pb–O"}, {"frequency_cm-1": 379, "symmetry": "Eu (⊥ c)", "relative_intensity": 100, "raman_active": false, "kinetic_energy": "O 95%", "motion": "stretches Pb–O"}, {"frequency_cm-1": 383, "symmetry": "Bu", "relative_intensity": null, "raman_active": false, "kinetic_energy": "O 97%", "motion": "stretches Pb–O"}, {"frequency_cm-1": 384, "symmetry": "Au (∥ c)", "relative_intensity": 5, "raman_active": false, "kinetic_energy": "O 95%", "motion": "stretches Pb–O"}, {"frequency_cm-1": 446, "symmetry": "Au (∥ c)", "relative_intensity": 61, "raman_active": false, "kinetic_energy": "O 94%", "motion": "stretches Pb–O"}, {"frequency_cm-1": 449, "symmetry": "Eu (⊥ c)", "relative_intensity": 55, "raman_active": false, "kinetic_energy": "O 96%", "motion": "stretches Pb–O"}, {"frequency_cm-1": 481, "symmetry": "Bu", "relative_intensity": null, "raman_active": false, "kinetic_energy": "O 96%", "motion": "stretches Pb–O"}, {"frequency_cm-1": 481, "symmetry": "Ag", "relative_intensity": null, "raman_active": true, "kinetic_energy": "O 98%", "motion": "stretches Pb–O"}, {"frequency_cm-1": 534, "symmetry": "Eg", "relative_intensity": null, "raman_active": true, "kinetic_energy": "O 98%", "motion": "stretches Pb–O"}, {"frequency_cm-1": 555, "symmetry": "Bg", "relative_intensity": null, "raman_active": true, "kinetic_energy": "O 98%", "motion": "stretches Pb–O"}]}, "ground_state": {"method": "r²SCAN+rVV10", "program": "dft", "energy_above_hull_meV_per_atom": 11, "magnetic_order": "none"}, "notes_on_the_results": {"notes": ["The Born charges, as means over directions and each element's atoms, are 1.17 for Ag, 2.79 for Pb, −2.64 for O and −1.80 for Cl. A line's dipole needn't follow from the mean Born charges, since their principal values run from −3.90 to −1.38 for O."]}, "run_times": {"this_property": ["r²SCAN+rVV10 finite-difference Γ-point phonons with their ground state (20 atoms, 48 k-points): 1.7 min on 16 vCPUs (AMD EPYC).", "r²SCAN DFPT permittivity and Born charges with their ground state (20 atoms, 48 k-points, further k-points of its own for the field's response): 18 s on 16 vCPUs (AMD EPYC).", "Together these used 31 vCPU-minutes."]}}